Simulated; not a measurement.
{"formula": "Ti2V3Ru", "space_group": "P6_3/mmc", "property": "Mössbauer parameters", "of": {"nucleus": "99Ru"}, "method": {"name": "r²SCAN", "program": "dft", "known_error": "In our tests its isomer shifts missed 11 measured ones by 0.06 mm/s on average, of a range of 1.9."}, "notes": ["The parameters are for atoms at rest. Velocities are for the γ ray of 89.4 keV. The coupling is eQVzz, for the excited level's tabulated quadrupole moment Q of +231 mb (Stone, IAEA, INDC(NDS)-0833, 2021).", "The isomer shift is against Ru metal, from the density at the nucleus by a straight line that is fitted to the measured shifts of 11 sites. Four of those are complex ions, which we calculated in salts of our own choice. We haven't compared this nucleus's calculated couplings with measured ones."], "values": {"sites": {"Ru": {"isomer_shift_mm_per_s": 0.41, "quadrupole_coupling_mm_per_s": 1.1, "Vzz_1e21_V_per_m2": 14.2, "asymmetry": 0, "Vzz_axis": "along c"}}}, "structure": {"cell": {"a": 5.082, "c": 7.918}, "sites": [["Ti", "4f", "1/3", "2/3", 0.0609], ["V", "6h", 0.8285, 0.657, 0.25], ["Ru", "2a", 0, 0, 0]], "relaxed_in": "r²SCAN", "starting_structure": "a guess, made by putting other elements into another crystal's structure, and relaxing or resizing it with learned potentials"}, "ground_state": {"method": "r²SCAN", "program": "dft", "energy_above_hull_meV_per_atom": 32, "magnetic_order": "none"}, "notes_on_the_results": {"notes": ["By Löwdin's projections, Ru's d orbitals hold 7.43 electrons, and dxy + dx²−y² − (dxz + dyz)/2 − dz² is −0.07, with z along the axis of Vzz. These counts move charge from anions to cations, so they compare only between sites with like neighbours, and to about 0.03 electron. A positive imbalance makes Vzz more positive, but uneven p orbitals, which aren't counted, often outweigh it."]}, "run_times": {"this_property": ["r²SCAN single point with electric field gradients (12 atoms, 1,352 k-points): 11 s on 16 vCPUs (AMD EPYC).", "r²SCAN single point with electric field gradients (12 atoms, 700 k-points): 18 s on 4 vCPUs (AMD EPYC).", "r²SCAN single point (12 atoms, 700 k-points): 22 s on 4 vCPUs (AMD EPYC).", "Together these used 5.6 vCPU-minutes."]}}